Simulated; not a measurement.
{"formula": "La2ScPt4Ga3", "space_group": "P-4m2", "property": "Bader charges", "method": {"name": "r²SCAN, with Bader's analysis of the density", "program": "our DFT code", "known_error": "In our tests on over 100 crystals, our DFT code's and VASP's mean charges of an element differed by 0.01 e in the median, and by about 0.3 e at most, in perchlorates, where our DFT code's match a calculation with all the electrons."}, "notes": ["Sites are numbered by element in the order of the structure's list, and are given only where an element's atoms differ by 0.05 e or more.", "A Bader charge is not an oxidation state: in a salt it's usually smaller, and in an alloy it also counts how the atoms share the space.", "Our own script averages the atoms' charges, and gives any maximum of the density on a bond between two like atoms of a non-metal or metalloid to those atoms.", "Electrons between the atoms, as in an electride, count as an atom's unless the density has a maximum there.", "The values leave out spin–orbit coupling."], "values": {"mean_charges_e": {"La": 1.62, "Sc": 1.55, "Pt": -1.39, "Ga": 0.26}, "charges_of_unlike_sites_e": {"Pt1": -0.97, "Pt2": -0.99, "Pt3": -1.8, "Ga1": 0.01, "Ga2": 0.38}, "mean_basin_volumes_Å3": {"La": 21.5, "Sc": 11.2, "Pt": 25.2, "Ga": 15.2}}, "structure": {"cell": {"a": 4.233, "c": 11.194}, "sites": [["La", "2g", 0, 0.5, 0.2611], ["Sc", "1a", 0, 0, 0], ["Pt", "1c", 0.5, 0.5, 0.5], ["Pt", "1d", 0, 0, 0.5], ["Pt", "2g", 0, 0.5, 0.8522], ["Ga", "1b", 0.5, 0.5, 0], ["Ga", "2g", 0, 0.5, 0.6254]], "relaxed_in": "r²SCAN", "starting_structure": "a calculated one from the Alexandria database"}, "ground_state": {"method": "r²SCAN", "program": "our DFT code", "energy_above_hull_meV_per_atom": 40, "magnetic_order": "none"}, "run_times": {"this_property": ["Our DFT code, r²SCAN single point with Bader charges (10 atoms, 432 k-points): 46 s on 4 vCPUs (AMD EPYC)."]}}